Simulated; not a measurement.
{"formula": "CePtSi2", "space_group": "Cmcm", "property": "phonon-limited electrical resistivity", "method": {"name": "An attempt at harmonic phonons and their coupling to each spin's electrons by linear response in PBEsol, without spin–orbit coupling", "program": "dft", "known_error": "It leaves out magnons and disorder of the spins, and in our tests it gave 0.24 to 0.79 times the measured resistivities of seven magnets that are ordered at 300 K, and Fe's current a polarisation of 21%, against 77% measured in a film (arXiv:2412.20531), but no crystal in those tests has f electrons among its bands."}, "notes": ["It's in PBEsol since we don't run r²SCAN's linear response on magnets.", "The remaining notes are on the crystal's structure and ground state.", "r²SCAN leaves the 4f electron of trivalent Ce at the Fermi level, which can make an insulator a metal. A partly filled 4f shell has several states in r²SCAN, and a calculation can end in one that is up to 0.1 eV per atom above the lowest.", "r²SCAN can give a metal moments that are too large, or that the real one lacks, and can choose the wrong order."], "structure": {"cell": {"a": 4.294, "b": 16.749, "c": 4.235}, "sites": [["Ce", "4c", 0, 0.1043, 0.25], ["Pt", "4c", 0, 0.3201, 0.25], ["Si", "4c", 0, 0.4643, 0.25], ["Si", "4c", 0, 0.7509, 0.25]], "relaxed_in": "r²SCAN", "starting_structure": "a measured one from the Crystallography Open Database"}, "values": {"resistivity_300K_microohm_cm": null}, "ground_state": {"method": "r²SCAN", "program": "dft", "energy_above_hull_meV_per_atom": 0, "magnetic_order": "antiferromagnetic"}, "notes_on_the_results": {"notes": ["No value is given. PBEsol loses its moments, so the response would be of another state than the ground state's. Either state may be the real one. PBEsol treats the f electrons of Ce as ordinary band electrons, which is wrong where they are nearly localised."]}, "run_times": {"this_property": ["PBEsol single point (16 atoms, 36 k-points, spin-polarised): 15 s on 4 vCPUs (Intel Xeon).", "PBEsol single point (16 atoms, 360 k-points, spin-polarised): 46 s on 16 vCPUs (Intel Xeon).", "PBEsol relaxation, 3 runs (16 atoms): from 18 s (360 k-points, 3 steps) to 49 s (160 k-points, 5 steps) on 16 vCPUs, summing to 91 s.", "Together these used 38 vCPU-minutes."]}}